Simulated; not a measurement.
{"formula": "AgHg2BS4", "space_group": "Pmn2_1", "property": "dielectric response", "method": {"name": "r²SCAN perturbation theory, at 0 K", "program": "dft", "known_error": "In our tests against measurements, in r²SCAN, electronic permittivities over 5, in transition metals' compounds, were typically 16% too high (12 crystals), and static ones under 20 in those compounds were 13% off (10, mostly measured at room temperature)."}, "notes": ["In our tests on crystals that have gaps under 1.5 eV and no Pb or Bi, the electronic permittivity was up to 40% off.", "The indices and the reflectance, at normal incidence, hold well below the gap and above the vibrations, and the polarisability is by Clausius and Mossotti's relation. A single permittivity is a mean over directions, and the single index and the reflectance follow from the mean electronic permittivity. The principal indices are listed lowest first, and the birefringence is their spread.", "Tensors have x along a and y in the plane of a and b, and a Born tensor is that of the atom at its site's listed position, with a row for each direction of the field. An element's sites are numbered in the structure's order.", "The listed frequencies are harmonic, at Γ and transverse, with each degenerate set given once. Stability away from Γ wasn't calculated.", "The static permittivity is for a cell that keeps its shape, so it leaves out any part from a piezoelectric strain.", "The values leave out spin–orbit coupling.", "The remaining notes are on the crystal's structure and ground state.", "r²SCAN puts Cu's and Ag's filled d levels too high, so such a compound's gap is typically 0.6 to 1.1 eV too narrow, and can close."], "caution": "Some of these results are doubtful; see the notes after them.", "structure": {"cell": {"a": 7.796, "b": 6.621, "c": 6.456}, "sites": [["Ag", "2a", 0, 0.148, 0], ["Hg", "4b", 0.2432, 0.2992, 0.4694], ["B", "2a", 0, 0.8108, 0.4944], ["S", "2a", 0, 0.0816, 0.6084], ["S", "2a", 0, 0.8099, 0.1947], ["S", "4b", 0.2088, 0.6784, 0.5848]], "relaxed_in": "r²SCAN", "starting_structure": "a calculated one from the Alexandria database"}, "values": {"static_permittivity": 18.2, "electronic_permittivity": 8.05, "ionic_permittivity": 10.2, "refractive_index": 2.84, "principal_refractive_indices": [2.783, 2.795, 2.929], "birefringence": 0.146, "reflectance_below_the_gap": 0.229, "electronic_polarisability_Å3_per_formula_unit": 27.9, "static_permittivity_tensor": [[23.3, 0, 0], [0, 14.2, 0], [0, 0, 17.2]], "electronic_permittivity_tensor": [[7.75, 0, 0], [0, 7.81, 0], [0, 0, 8.58]], "born_charges_e": [{"site": "Ag", "mean": 1.1, "tensor": [[1.2, 0, 0], [0, 0.98, -0.13], [0, 0.09, 1.13]]}, {"site": "Hg", "mean": 2.72, "tensor": [[2.68, 0.1, -0.08], [0.11, 2.65, -0.04], [0.08, 0.18, 2.83]]}, {"site": "B", "mean": 1.82, "tensor": [[1.72, 0, 0], [0, 1.69, 0.4], [0, -0.46, 2.05]]}, {"site": "S1", "mean": -2.1, "tensor": [[-1.98, 0, 0], [0, -2.78, -0.16], [0, -0.31, -1.55]]}, {"site": "S2", "mean": -2.23, "tensor": [[-2.02, 0, 0], [0, -1.14, -0.16], [0, 0.01, -3.52]]}, {"site": "S3", "mean": -2.01, "tensor": [[-2.13, 0.69, -0.4], [0.52, -2.02, -0.12], [-0.34, -0.11, -1.89]]}], "infrared_active_frequencies_cm-1": [24, 30, 40, 40, 46, 56, 58, 59, 67, 76, 83, 124, 136, 161, 190, 202, 216, 220, 222, 263, 266, 268, 305, 306, 309, 329, 335, 346, 396, 398, 579, 592, 593, 596, 623], "permittivity_that_each_adds": [2.08, 0.68, 0.05, 0.02, 0.13, 0.85, 0.04, 0.32, 0.01, 0.03, 0.15, 1.95, 1.64, 1.38, 0.05, 0.05, 0.09, 0.09, 0.03, 0.0, 0.0, 0.01, 0.0, 0.02, 0.01, 0.0, 0.0, 0.01, 0.0, 0.0, 0.13, 0.09, 0.08, 0.15, 0.05], "other_optical_frequencies_cm-1": [19, 28, 38, 61, 168, 214, 230, 306, 329, 607], "highest_polar_longitudinal_frequency_cm-1": 632}, "ground_state": {"method": "r²SCAN", "program": "dft", "energy_above_hull_meV_per_atom": 29, "magnetic_order": "none"}, "notes_on_the_results": {"notes": ["The least direct gap is only 0.99 eV in r²SCAN, whose gaps are usually too narrow, so the electronic permittivity and the figures that grow with it may be too large. In our tests r²SCAN's ε∞ was 7% above measurement in GaAs, but 29% in Cu₂O, whose band edge has d states.", "Of the 10.2 that the ions add to the mean permittivity, 2.08 comes from the vibration at 24 cm⁻¹ (kinetic energy 50% Ag, 38% Hg and 11% S), 1.95 from that at 124 cm⁻¹ (61% S and 24% Ag) and 1.64 from that at 136 cm⁻¹ (72% S, 12% Hg and 10% Ag). The polar vibrations' mean frequency, weighted by what each adds and taken over inverse squares, is 44 cm⁻¹.", "The lowest optical vibration's kinetic energy is 87% Hg, and the highest one's 88% B and 12% S.", "The lowest frequency is too near zero to tell whether the crystal would distort, since for such a vibration a real one under 20 cm⁻¹ can't be told from an imaginary one."]}, "run_times": {"this_property": ["r²SCAN DFPT Γ-point phonons, permittivity and Born charges with their ground state (16 atoms, 72 k-points, 294-point k-mesh for the density and further k-points of its own for the field's response): 2.9 min on 16 vCPUs (AMD EPYC).", "r²SCAN DFPT Γ-point phonons with their ground state (16 atoms, 256 k-points): 3.3 min on 16 vCPUs (AMD EPYC).", "Together these used 99 vCPU-minutes."]}}